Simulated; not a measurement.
{"property": "XPS core-level shifts at a defect", "host": "monoclinic HfO₂", "formula": "HfO2", "space_group": "P2_1/c", "defect": "Ir on a site of Hf", "symbol": "Ir_Hf(-3)", "charge": -3, "series": ["Core-level shifts of Ir in monoclinic HfO₂", "Core-level shifts of the host's atoms around a guest on a site of Hf in monoclinic HfO₂"], "method": "Every value is calculated by DFT, and not measured, in the plane-wave PAW program VASP 6.6.1. The cell has 144 sites, on a lattice from r²SCAN in our DFT code, with one mean-value k-point, a cutoff of 410 eV and the PAW files Hf_sv_GW, Ir and O. The start is the lowest state of this charge in an earlier search of many sites, shapes and spins, in r²SCAN and HSE06. Its relaxation is in the meta-GGA r²SCAN, as a closed shell. That state's bonds, charges and core levels are used to choose at most three atoms, within 5.5 Å of the defect. On that structure, r²SCAN, the screened hybrid HSE06 and the GGA PBEsol give each one's binding energy as the difference of two total energies (ΔSCF), without and with a whole core hole. Its electron leaves the cell, the valence electrons relax, and the atoms and the other core electrons are held. The hole has no spin, and there is no spin–orbit coupling. Such an energy holds a constant of the PAW file, so only its shift is given, from a reference in the same supercell. Our own code aligns each cell with the perfect one by its far atoms' core levels, and takes out the potential of a charged defect's images, as Kumagai and Oba's point charges (Phys. Rev. B 89, 195205) in the crystal's calculated static permittivity. Bader charges are from critic2, with the smooth valence density summed in the whole density's basins, so they can differ from all-electron ones. The warm-ups start from neutral atoms' density, which in a charged cell draws a harmless warning from VASP's mixer (BRMIX).", "definitions": "A positive shift is to a higher binding energy. It's that between two peaks of one sample, with one Fermi level, in the limit of few defects. A defect that moves the Fermi level also moves all the peaks together, which isn't counted. A charged defect's own potential is counted, with no screening by free carriers or by a nearby defect of the other sign. The initial-state part is from the Kohn–Sham core level in the ground state, and the screening part is the rest, which is negative where the electrons screen the hole better than at the reference. The final state is the one that an SCF with a closed shell reached, and there are no satellites, widths or intensities. Few atoms lie beside a dilute defect, so a shift doesn't show that its peak could be seen. A small v is a vacancy.", "lab_check": "This method missed its lab check, whose mark was a mean miss of 25%. On 36 shifts of a host's atom with one or two known bonds changed, r²SCAN's mean miss was 0.63 eV, or 56% of the measured shifts' mean size (59% in HSE06 and 52% in PBEsol). Of the 34 that were measured at 0.3 eV or more, it gave 33 the right sign and 1 almost no shift, but it gave the smaller shift of Si–H in silicon the wrong sign. All are lines of O, C, Si, Ge or As, so no metal's line was checked, and none was measured at a lone defect in a bulk crystal. They are of the same bond at a surface, at an interface or in a film, where its strain, screening and charge differ. Our shift was too large in 13 of the 14 where our defect was charged (mostly O–H), and too small in 15 of the 22 where it was neutral. On 6 shifts between two forms of a guest, mostly in heavily doped or implanted samples, r²SCAN's mean miss was 2.55 eV (89%), with every sign right. Most of that miss is from two shifts in SiO₂ between forms of opposite charge, which it made about 2.5 times too large.", "known_error": "In our tests in r²SCAN, a cell about twice as large moved 35 shifts at 16 charged defects by a mean 0.02 eV (1.5% of their mean size) and at most 0.08, and 12 shifts at 6 neutral ones by a mean 0.04 eV (6%) and at most 0.15, at a deep defect in silicon. A cutoff of 600 eV with harder PAW files for the light elements moved 20 shifts by a mean 0.01 eV (0.7%). Like atoms' core levels in the perfect cells differ by up to 0.04 eV, and mostly by under 0.01, so a shift of under 0.1 eV means little. Searching 47 defects again, with three times the random moves, found a state that was over 0.1 eV lower at 5 of their 154 stable charges (3%), all in oxides.", "notes": ["Ir's PAW file holds its 5s and 5p shells frozen. It wasn't tested, but in our tests on gas molecules such files made W's and Pt's 4f shifts 31 and 4% larger than all-electron ΔSCF's in PySCF.", "In our tests on a few gas molecules, this PAW file for Hf, with its frozen core, made Hf 4f shifts from the HfO₂ molecule's line about 0.3 eV (19%) larger than all-electron ΔSCF's in PySCF."], "lines": [{"line": "Ir 4f", "atom": "Ir1", "which": "the defect's own Ir", "neighbours_in_r²SCAN": "4 O at 2.01 to 2.08 Å and 1 Hf at 2.66 Å", "Bader_charge_in_r²SCAN_e": 0.56, "against": "the line of Ir_Hf(-1) in the same crystal", "shift_eV": {"r²SCAN": -2.58, "HSE06": -3.01, "PBEsol": -2.31}, "agreement_between_methods": "The three methods agree on the sign. They span 0.70 eV, or 27% of their mean size.", "parts_in_r²SCAN_eV": {"initial_state": -2.2, "screening": -0.38}, "alignment_and_images_included_in_r²SCAN_eV": -0.37, "reference_sites_in_r²SCAN": [{"neighbours": "6 O at 2.00 to 2.22 Å", "Bader_charge_e": 1.39}]}, {"line": "O 1s", "atom": "O2", "which": "the O whose bonds the defect changes most, or one of several such, which is on or near a site of its own, 2.0 Å from the nearest part of the defect", "neighbours_in_r²SCAN": "2 Hf at 1.98 to 2.10 Å and 1 Ir at 2.01 Å", "Bader_charge_in_r²SCAN_e": -1.18, "against": "the line of O on the same kind of site in the perfect crystal", "shift_eV": {"r²SCAN": -0.68, "HSE06": -0.74, "PBEsol": -0.57}, "shift_from_the_mean_line_of_all_its_sites_eV": {"r²SCAN": -0.93, "HSE06": -1.0, "PBEsol": -0.81}, "agreement_between_methods": "The three methods agree on the sign. They span 0.17 eV, or 26% of their mean size.", "parts_in_r²SCAN_eV": {"initial_state": -0.48, "screening": -0.2}, "alignment_and_images_included_in_r²SCAN_eV": -0.59, "reference_sites_in_r²SCAN": [{"share": 0.5, "neighbours": "4 Hf at 2.14 to 2.25 Å", "Bader_charge_e": -1.35, "shift_from_the_mean_eV": 0.24}, {"is_this_atom's": true, "share": 0.5, "neighbours": "3 Hf at 2.04 to 2.14 Å", "Bader_charge_e": -1.29, "shift_from_the_mean_eV": -0.24}]}, {"line": "Hf 4f", "atom": "Hf6", "which": "the Hf whose bonds the defect changes most, or one of several such, which is on or near a site of its own, 2.7 Å from the nearest part of the defect", "neighbours_in_r²SCAN": "7 O at 2.06 to 2.32 Å and 1 Ir at 2.66 Å", "Bader_charge_in_r²SCAN_e": 2.54, "against": "the line of Hf in the perfect crystal", "shift_eV": {"r²SCAN": -1.09, "HSE06": -1.1, "PBEsol": -1.02}, "agreement_between_methods": "The three methods agree on the sign. They span 0.08 eV, or 7% of their mean size.", "parts_in_r²SCAN_eV": {"initial_state": -0.8, "screening": -0.29}, "alignment_and_images_included_in_r²SCAN_eV": -0.58, "reference_sites_in_r²SCAN": [{"neighbours": "7 O at 2.04 to 2.25 Å", "Bader_charge_e": 2.65}]}], "structure_in_r²SCAN": {"shape": "One Ir lies 0.93 Å from a 7-fold site of Hf, with 4 O at 2.01 to 2.08 Å and 1 Hf at 2.66 Å.", "largest_force_eV_per_Å": 0.04, "nearest_and_most_shifted_atoms": {"columns": "atom, x, y and z (Å from the defect's middle), Bader charge (e), and initial-state shift (eV; Hf 4f, Ir 4f and O 1s) from its own site in the perfect crystal, or for one of the defect's own atoms from its reference", "rows": ["Ir1 0.000 0.000 0.000 +0.56 -2.20", "O2 0.896 1.761 0.342 -1.18 -0.48", "O3 -0.987 -1.685 -0.581 -1.25 -0.42", "O4 1.550 -0.962 0.997 -1.22 -0.43", "O5 -1.569 1.129 -0.773 -1.25 -0.30", "Hf6 0.239 2.096 -1.628 +2.54 -0.80", "Hf7 -1.977 -0.433 -2.116 +2.59 -0.67", "O8 1.520 0.800 -2.590 -1.29 -0.66", "O9 0.435 0.632 3.027 -1.23 -1.19", "O10 -1.489 -1.693 2.173 -1.28 -1.13", "O11 -2.068 1.289 2.070 -1.30 -1.35", "O12 1.986 -2.022 -1.535 -1.30 -0.52", "Hf13 0.191 -3.016 -1.728 +2.64 -0.55", "O14 -0.407 -1.538 -3.159 -1.36 -0.54", "Hf15 -2.425 2.563 0.526 +2.64 -0.76", "Hf16 -2.483 -2.573 0.514 +2.64 -0.74", "O17 -3.274 -1.885 -1.407 -1.30 -0.73", "Hf18 -0.716 2.136 3.495 +2.62 -0.85"]}, "references": {"Ir_Hf(-1)": "One Ir lies 0.30 Å from a 7-fold site of Hf, with 6 O at 2.00 to 2.22 Å."}, "primitive_cell_Å": ["5.1136 0.0000 -0.0068", "0.0000 5.1816 0.0000", "-0.8647 0.0000 5.2237"], "supercell_matrix": [[-1, 2, -1], [1, 2, 1], [2, -1, -1]], "nearest_image_Å": 12.4}, "run_times": ["r²SCAN relaxation in VASP, with core levels and a triplet's single point, 2 runs (144 atoms): 1,004 to 1,162 s each on 16 vCPUs (AMD EPYC).", "r²SCAN relaxation of the perfect cell in VASP, with core levels and Bader charges (144 atoms): 341 s on 16 vCPUs (AMD EPYC).", "r²SCAN single point in VASP, and its Bader charges in critic2, 3 runs (144 atoms): 239 to 336 s each on 16 vCPUs (AMD EPYC).", "r²SCAN single points without a core hole and with each, in VASP, from a semilocal warm-up, 4 runs (144 atoms): 504 to 891 s each on 16 vCPUs (AMD EPYC).", "HSE06 single point without a core hole, in VASP, from a semilocal warm-up, 3 runs (144 atoms): 1,096 to 1,537 s each on 16 vCPUs (AMD EPYC, Intel Xeon).", "HSE06 single point with a core hole, in VASP, from a semilocal warm-up, 7 runs (144 atoms): 1,254 to 2,227 s each on 16 vCPUs (AMD EPYC, Intel Xeon).", "PBEsol single points without a core hole and with each, in VASP, from a semilocal warm-up, 4 runs (144 atoms): 281 to 594 s each on 16 vCPUs (AMD EPYC, Intel Xeon).", "PBEsol single point without a core hole, in VASP, from a semilocal warm-up (144 atoms): 222 s on 16 vCPUs (AMD EPYC)."]}